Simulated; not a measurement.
{"series": "Ni(CH2CHCH)* → Ni* + CH2CHCH* on δ-Ni₂Si(100)", "what_changes": "the layer that covers the face", "about": "These values are gathered from the members' own records, and the series may have further members that aren't given here. A pair of members is compared in the methods that have both. The methods disagree on it if two put it in opposite orders, each by more than any stated margin, and it's otherwise too close to tell if one is within that margin. Signs are counted likewise. A percentage is null where the mean size is within the margin. Agreement between methods doesn't show that they're right.", "quantities": [{"quantity": "the top above the reactants, in eV", "methods_and_checks": ["Plane-wave PAW DFT. rev-vdW-DF2 made the structures and vibrations, from starts that learned potentials proposed, and r²SCAN+rVV10, optB88-vdW and RPBE are single points on those structures. optB88-vdW is close kin to rev-vdW-DF2, so their agreement shows little. RPBE has no dispersion, so it binds large fragments too weakly, to the slab and to each other. A star marks what is adsorbed. Energies are electronic, with no zero-point energy unless they say so. PET-MAD ran with D3 dispersion. A covered cell keeps its whole layer, and no barrier to getting through that is counted. Against 15 barriers of small molecules on Ru, Rh, Ir and NiAl, derived from measurements (three are those of functionals that match molecular beams, one of them RPBE), the mean absolute error was 0.41 eV (46% of the mean size) in rev-vdW-DF2, 0.50 (55%) in r²SCAN+rVV10, 0.35 (39%) in optB88-vdW and 0.16 (18%) in RPBE. On average rev-vdW-DF2 put the 7 from the gas 0.56 eV (77%) too low, the 5 splittings on the surface 0.29 eV (31%) too low and the 3 recombinations 0.28 eV (22%) too high. In rev-vdW-DF2, 29 differences between them of over 0.2 eV (0.87 on average) were 58% off, and 86% had the right sign. So rev-vdW-DF2 missed our pass mark (0.2 eV and 25%, with differences under 50% off and 85% right in sign). RPBE met it. Trends between faces are barely tested. No measured case had a halogen, a precursor or a large ligand, or was on Mo or a silicide. That check is of clean faces. Among spectators only two values were checked, water's binding among O on Ru and CO's barrier to burning among O on Rh (with 0.44 of a layer, against the measured 0.5), and the mean absolute error was 0.18 eV (20% of the mean size) in rev-vdW-DF2, 0.33 (37%) in r²SCAN+rVV10, 0.18 (21%) in optB88-vdW and 0.27 (30%) in RPBE. These are too few for a pass."], "members": [{"member": "none", "rev-vdW-DF2": 0.41, "r²SCAN+rVV10": 0.54, "optB88-vdW": 0.36, "RPBE": 0.37}, {"member": "SiCl*, 9 in the cell, or 8.6 a nm²", "note": "Its own record lists doubts. ", "rev-vdW-DF2": 2.28, "r²SCAN+rVV10": 2.09, "optB88-vdW": 2.49, "RPBE": 2.48}], "agreement": {"margin": 0.05, "all methods but RPBE": {"on_each_member's_sign": {"agree": 2, "disagree": 0}, "on_each_pair's_order": {"agree": 1, "disagree": 0}}, "all methods": {"on_each_member's_sign": {"agree": 2, "disagree": 0}, "on_each_pair's_order": {"agree": 1, "disagree": 0}}, "r²SCAN+rVV10 against rev-vdW-DF2": {"on_each_member's_sign": {"agree": 2, "disagree": 0}, "on_each_pair's_order": {"agree": 1, "disagree": 0}, "mean_difference": -0.03, "mean_absolute_difference_as_percent_of_the_mean_size": 11.9, "mean_absolute_difference_in_changes_between_members_as_percent_of_their_mean_size": 17.1}, "optB88-vdW against rev-vdW-DF2": {"on_each_member's_sign": {"agree": 2, "disagree": 0}, "on_each_pair's_order": {"agree": 1, "disagree": 0}, "mean_difference": 0.08, "mean_absolute_difference_as_percent_of_the_mean_size": 9.7, "mean_absolute_difference_in_changes_between_members_as_percent_of_their_mean_size": 13.9}, "RPBE against rev-vdW-DF2": {"on_each_member's_sign": {"agree": 2, "disagree": 0}, "on_each_pair's_order": {"agree": 1, "disagree": 0}, "mean_difference": 0.08, "mean_absolute_difference_as_percent_of_the_mean_size": 8.9, "mean_absolute_difference_in_changes_between_members_as_percent_of_their_mean_size": 12.8}}}]}